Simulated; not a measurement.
{"formula": "Rb2TiCl4F2", "space_group": "C2/m", "property": "relaxed structure and formation energy", "method": {"name": "r²SCAN+rVV10", "program": "dft"}, "notes": ["A learned potential took the relaxation's first steps, and DFT finished it. No distortion of lower symmetry was looked for, except any that an order of spins or orbitals brings, so the crystal may be unstable against one.", "The hull is built from a list of measured and predicted phases of these elements, in the same method. Most of those were relaxed by a learned potential and then loosely by DFT, which in a few left the potential's cell as it was.", "In our tests the cohesive energies of 22 transition metals missed by 0.4 eV per atom on average, and a compound carries its elements' errors in proportion.", "A label such as Cl1 counts that element's sites, in the structure's order.", "Our list of phases has no other structure of this formula, so none was compared.", "The gap of a halide in r²SCAN+rVV10 is typically 25 to 35% too narrow, by our tests."], "structure": {"cell": {"a": 9.174, "b": 9.836, "c": 6.676, "beta": 132.98}, "sites": [["Rb", "4g", 0, 0.2153, 0], ["Ti", "2c", 0, 0, 0.5], ["Cl", "4h", 0, 0.2413, 0.5], ["Cl", "4i", 0.2847, 0, 0.9747], ["F", "4i", 0.1535, 0, 0.4156]], "relaxed_in": "r²SCAN+rVV10", "before_relaxation": {"source": "a calculated one, made by putting other elements into a structure from the Materials Project or the Crystallography Open Database and relaxing it with the learned potential PET-OMat", "space_group": "C2/m", "cell": {"a": 9.605, "b": 10.194, "c": 6.961, "beta": 133.24}, "sites": [["Rb", "4g", 0, 0.216, 0], ["Ti", "2c", 0, 0, 0.5], ["Cl", "4h", 0, 0.2347, 0.5], ["Cl", "4i", 0.2825, 0, 0.9549], ["F", "4i", 0.1381, 0, 0.4016]]}}, "values": {"formation_energy_eV_per_atom": -2.636, "energy_above_hull_meV_per_atom": 19, "cohesive_energy_eV_per_atom": 4.15, "band_gap_eV": 2.44, "gap_is_direct": false, "least_direct_gap_eV": 2.49, "density_g_per_cm3": 3.0, "volume_Å3_per_atom": 24.49, "magnetic_order": "none", "dimensions_of_bonding": 3, "is_polar": false, "nearest_neighbours_Å": {"Ti–F": 1.84, "Ti–Cl": 2.36, "Rb–F": 2.97}, "neighbours": {"Rb": "2 F at 2.97 Å (89° apart) and 8 Cl at 3.35 to 3.46 Å", "Ti": "2 F at 1.84 Å (180° apart) and 4 Cl (2 at 2.36 and 2 at 2.37 Å) [TiF₂Cl₄ octahedron]", "Cl1": "1 Ti at 2.37 Å and 4 Rb (2 at 3.35 and 2 at 3.39 Å)", "Cl2": "1 Ti at 2.36 Å and 4 Rb (2 at 3.36 and 2 at 3.46 Å)", "F": "1 Ti at 1.84 Å and 2 Rb at 2.97 Å"}, "shortest_distances_of_other_pairs_Å": {"Rb–Ti": 3.95}, "lowest_mixture_of_other_formulas": [{"formula": "Rb2TiCl6", "space_group": "Fm-3m", "share_of_atoms": 0.667, "formation_energy_eV_per_atom": -2.192, "structure_is_from": "the Materials Project"}, {"formula": "Rb2TiF6", "space_group": "P-3m1", "share_of_atoms": 0.333, "formation_energy_eV_per_atom": -3.584, "structure_is_by_analogy": true}], "energy_above_that_mixture_meV_per_atom": 19}, "notes_on_the_results": {"notes": ["The formation energy is relative to bcc Rb, ω-Ti (lower in r²SCAN+rVV10 than its usual form), Cl₂ molecules and F₂ molecules.", "No moments survive from a start with parallel spins.", "The band gap is indirect, from Γ to the zone-boundary point k = (1, 0, −0.5). The least direct gap lies at Γ. Here k is in the reciprocal axes of the conventional cell."], "on_the_method": {"known_error": "On compounds with a large volume per atom in our tests, it missed measured formation enthalpies by 0.06 eV per atom and volumes by 1.7% on average. Its competing phases and elements may have used any of our builds. Put on one zero, their energies agreed within 0.13 meV per atom in nine of ten, but about one magnetic run in fifty ended in another state."}}, "run_times": {"relaxation_and_ground_state": ["r²SCAN+rVV10 single point, 2 runs (9 atoms): 16 s (48 k-points, spin-polarised) and 16 s (192 k-points) on 4 vCPUs (Intel Xeon).", "r²SCAN+rVV10 relaxation (9 atoms, 48 k-points, 6 steps): 7 s on 16 vCPUs (Intel Xeon).", "r²SCAN+rVV10 single point with band energies (9 atoms, 48 k-points, bands at 68 k-points): 6 s on 16 vCPUs (Intel Xeon).", "r²SCAN+rVV10 single point with band energies (9 atoms, 48 k-points, bands at 10 k-points): 13 s on 4 vCPUs (Intel Xeon).", "Together these used 6.5 vCPU-minutes."]}}